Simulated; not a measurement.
{"formula": "Lu2MnS4", "space_group": "Fd-3m", "property": "band gap and magnetic moments under pressure", "method": {"name": "r²SCAN, from cells of slightly less and more volume with the shape and atoms relaxed, at 0 K", "program": "dft", "known_error": "In our tests of r²SCAN on nine mostly stiff crystals without moments, the gap's dE/d ln V was on average 1.0 eV from the measured one and its dE/dP 7 meV per GPa, though a soft crystal's error per GPa can be many times that, and those tests say nothing of a magnet's slopes."}, "notes": ["The remaining notes are on the crystal's structure and ground state.", "r²SCAN can choose the wrong magnetic order, or give one to a crystal that really has none."], "caution": "The crystal's structure or ground state is in some doubt; see the notes after the results.", "values": {"gap_slope_with_pressure_meV_per_GPa": -49.4, "gap_slope_with_log_volume_eV": 3.51, "least_direct_gap_slope_with_log_volume_eV": 3.51, "log_moment_slope_with_log_volume": 0.06, "hydrostatic_bulk_modulus_GPa": 71.0}, "structure": {"origin_choice": 2, "cell": {"a": 10.899}, "sites": [["Lu", "16c", 0, 0, 0], ["Mn", "8b", 0.375, 0.375, 0.375], ["S", "32e", 0.2453, 0.2453, 0.2453]], "relaxed_in": "r²SCAN", "starting_structure": "a measured one from the Crystallography Open Database"}, "ground_state": {"method": "r²SCAN", "program": "dft", "energy_above_hull_meV_per_atom": 0, "band_gap_eV": 1.96, "magnetic_order": "antiferromagnetic"}, "notes_on_the_results": {"notes": ["With 2% less and more volume (steps of 0.02 in ln V), and the shape and atoms relaxed, in the same magnetic order, the pressure changes by +1.48 and −1.36 GPa, which is a bulk modulus of 71.0 GPa.", "The r²SCAN gap changes by −72 meV when squeezed and by +68 meV when stretched, so dE/d ln V is 3.51 eV and dE/dP is −49.4 meV per GPa.", "The gap stays direct, so the least direct gap has nearly the same slope.", "The integral of the spin density's size, which is 0.71 μB per atom, changes by −0.12% when squeezed and by +0.11% when stretched, so d ln m/d ln V is 0.06.", "The remaining notes are on the crystal's structure and ground state.", "Without a U, the gap in r²SCAN of a compound with moments on an open d shell can be several times too narrow."]}, "run_times": {"this_property": ["r²SCAN relaxation in a fixed cell, 8 runs (28 atoms, 64 k-points, spin-polarised): from 29 s (1 step) to 57 s (3 steps) on 16 vCPUs (AMD EPYC), summing to 5.8 min.", "r²SCAN single point with band energies, 3 runs (28 atoms, 64 k-points, bands at 33 k-points, spin-polarised): 40 to 50 s each on 16 vCPUs (AMD EPYC), summing to 2.2 min.", "Together these used 2.1 vCPU-hours."]}}